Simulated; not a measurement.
{"formula": "Gd(SO4)Cl", "space_group": "P2_1/c", "property": "phonon spectrum", "method": {"name": "harmonic phonons by finite displacements in r²SCAN", "program": "The DFT code for the forces and phonopy 4.13 for the interpolation, with our own scripts for the force constants and sums", "known_error": "In our tests of r²SCAN on magnetic insulators, mostly with a U, the highest optical frequency at Γ, without any longitudinal shift, was typically 1% from the measured one and at worst 35% (17 crystals), and the entropy, which lacks the spins' part, up to 22% too low (4)."}, "notes": ["The force constants are from frozen waves at 8 distinct wavevectors, on a superlattice that is at least 13 Å across.", "The LO–TO splitting is from Born charges and ε∞ found by perturbation theory with PBEsol, on the crystal as relaxed in PBEsol, so the longitudinal modes and the highest frequency are less sure than the rest.", "The optical frequencies at Γ are without the shift of the longitudinal modes.", "The sums over the modes are given whether or not the crystal survives to each temperature, and leave out anharmonicity, thermal expansion and the spins' part.", "An instability between the calculated wavevectors could be missed, as could a weak one to a uniform strain.", "The Debye temperature is that of a Debye spectrum with the same mean frequency, and can lie far from the usual one, which rests on the sound waves.", "The dispersion's lines are in the reciprocal axes of the conventional cell, and run from Γ up to the wave that doubles the primitive cell. A point with * is interpolated, which is least sure for the lowest branches, and can make a real mode imaginary. At ζ = 0 the longitudinal modes have their shift for that direction.", "Wavevectors q are in the reciprocal axes of the conventional cell.", "The remaining notes are on the crystal's structure and ground state.", "The gap in r²SCAN is typically 20 to 30% too narrow, by our tests.", "r²SCAN can choose the wrong magnetic order, or give one to a crystal that really has none."], "caution": "The crystal's structure or ground state is in some doubt; see the notes after the results.", "structure": {"cell": {"a": 9.469, "b": 6.579, "c": 6.811, "beta": 104.99}, "sites": [["Gd", "4e", 0.2363, 0.0967, 0.1737], ["S", "4e", 0.3571, 0.5597, 0.2089], ["Cl", "4e", 0.0302, 0.1367, 0.8058], ["O", "4e", 0.2796, 0.0721, 0.5323], ["O", "4e", 0.281, 0.7458, 0.6961], ["O", "4e", 0.3462, 0.0579, 0.889], ["O", "4e", 0.4919, 0.0896, 0.2972]], "relaxed_in": "r²SCAN", "starting_structure": "a calculated one from the Materials Project"}, "values": {"has_imaginary_modes": false, "highest_frequency_cm-1": 1323, "optical_frequencies_at_gamma_cm-1": [61, 61, 64, 78, 80, 82, 87, 94, 98, 105, 113, 115, 115, 116, 124, 126, 128, 132, 139, 148, 161, 164, 173, 175, 177, 180, 181, 190, 191, 196, 197, 197, 200, 208, 217, 219, 223, 226, 232, 234, 238, 248, 255, 261, 268, 410, 420, 425, 437, 462, 463, 470, 483, 584, 588, 598, 603, 604, 605, 609, 612, 642, 642, 646, 653, 984, 990, 993, 994, 1061, 1065, 1075, 1078, 1149, 1162, 1162, 1163, 1183, 1193, 1208, 1243], "highest_longitudinal_frequency_at_gamma_cm-1": 1322, "frequencies_at_zone_boundary_cm-1": {"q = (1/2, 0, 0)": [26, 34, 47, 54, 59, 66, 71, 73, 87, 92, 92, 96, 101, 108, 118, 118, 120, 123, 127, 135, 140, 141, 148, 157, 160, 162, 178, 181, 185, 186, 190, 197, 201, 202, 204, 207, 214, 216, 220, 222, 234, 241, 247, 248, 249, 259, 259, 270, 410, 420, 425, 437, 462, 463, 471, 483, 585, 588, 598, 603, 604, 609, 611, 612, 641, 643, 646, 653, 989, 992, 992, 992, 1061, 1065, 1074, 1080, 1152, 1159, 1161, 1164, 1184, 1194, 1208, 1323], "q = (0, 0, 1/2)": [51, 51, 61, 61, 74, 74, 85, 85, 99, 99, 100, 100, 108, 108, 117, 117, 122, 122, 140, 140, 150, 150, 155, 155, 156, 156, 169, 169, 184, 184, 189, 189, 201, 201, 205, 205, 211, 211, 218, 218, 236, 236, 245, 245, 247, 247, 263, 263, 423, 423, 425, 425, 463, 463, 478, 478, 590, 590, 598, 598, 607, 607, 609, 609, 643, 643, 650, 650, 988, 988, 1010, 1010, 1070, 1070, 1093, 1093, 1153, 1153, 1169, 1169, 1184, 1184, 1230, 1230], "q = (0, 1/2, 0)": [53, 53, 63, 63, 68, 68, 91, 91, 99, 99, 115, 115, 116, 116, 125, 125, 128, 128, 145, 145, 149, 149, 150, 150, 161, 161, 177, 177, 180, 180, 190, 190, 198, 198, 201, 201, 209, 209, 216, 216, 238, 238, 245, 245, 256, 256, 262, 262, 415, 415, 431, 431, 465, 465, 475, 475, 590, 590, 598, 598, 605, 605, 610, 610, 639, 639, 653, 653, 989, 989, 997, 997, 1064, 1064, 1077, 1077, 1149, 1149, 1173, 1173, 1200, 1200, 1258, 1258], "q = (1/2, 0, 1/2)": [57, 57, 62, 62, 72, 72, 77, 77, 92, 92, 103, 103, 107, 107, 117, 117, 133, 133, 135, 135, 143, 143, 152, 152, 156, 156, 176, 176, 188, 188, 190, 190, 203, 203, 208, 208, 217, 217, 224, 224, 230, 230, 237, 237, 252, 252, 259, 259, 423, 423, 425, 425, 462, 462, 478, 478, 590, 590, 596, 596, 608, 608, 609, 609, 643, 643, 651, 651, 990, 990, 1005, 1005, 1072, 1072, 1084, 1084, 1155, 1155, 1163, 1163, 1183, 1183, 1246, 1246], "q = (1/2, 1/2, 0)": [59, 59, 61, 61, 71, 71, 78, 78, 92, 92, 108, 108, 112, 112, 125, 125, 136, 136, 140, 140, 150, 150, 158, 158, 163, 163, 174, 174, 182, 182, 195, 195, 201, 201, 207, 207, 209, 209, 218, 218, 232, 232, 247, 247, 254, 254, 260, 260, 415, 415, 431, 431, 465, 465, 475, 475, 590, 590, 598, 598, 606, 606, 608, 608, 640, 640, 652, 652, 988, 988, 997, 997, 1064, 1064, 1077, 1077, 1148, 1148, 1164, 1164, 1199, 1199, 1268, 1268], "q = (1/2, 1/2, 1/2)": [66, 66, 78, 78, 78, 78, 85, 85, 99, 99, 109, 109, 119, 119, 121, 121, 128, 128, 141, 141, 148, 148, 159, 159, 165, 165, 180, 180, 191, 191, 195, 195, 199, 199, 199, 199, 208, 208, 214, 214, 232, 232, 244, 244, 251, 251, 266, 266, 423, 423, 424, 424, 468, 468, 472, 472, 593, 593, 593, 593, 606, 606, 609, 609, 644, 644, 647, 647, 988, 988, 998, 998, 1071, 1071, 1075, 1075, 1156, 1156, 1158, 1158, 1211, 1211, 1245, 1245], "q = (0, 1/2, 1/2)": [68, 68, 80, 80, 84, 84, 91, 91, 110, 110, 113, 113, 117, 117, 119, 119, 129, 129, 149, 149, 150, 150, 152, 152, 157, 157, 171, 171, 176, 176, 192, 192, 196, 196, 202, 202, 210, 210, 210, 210, 244, 244, 248, 248, 248, 248, 267, 267, 423, 423, 424, 424, 468, 468, 472, 472, 593, 593, 594, 594, 607, 607, 608, 608, 645, 645, 647, 647, 986, 986, 1000, 1000, 1071, 1071, 1077, 1077, 1157, 1157, 1162, 1162, 1217, 1217, 1234, 1234]}, "dispersion_cm-1": {"(ζ, 0, 0)": {"ζ = 0": [0, 0, 0, 61, 61, 64, 78, 80, 82, 87, 95, 98, 113, 115, 115, 116, 118, 124, 126, 128, 132, 145, 148, 161, 166, 173, 177, 180, 181, 189, 191, 196, 197, 197, 200, 208, 217, 219, 221, 226, 232, 234, 238, 246, 248, 255, 268, 270, 410, 420, 425, 437, 462, 463, 471, 483, 585, 588, 598, 603, 604, 609, 610, 612, 642, 642, 646, 653, 988, 990, 993, 994, 1061, 1065, 1075, 1078, 1149, 1162, 1162, 1163, 1183, 1193, 1208, 1320], "ζ = 1/4*": [18, 20, 43, 56, 58, 61, 76, 78, 85, 86, 95, 96, 106, 109, 117, 119, 123, 126, 126, 132, 133, 143, 147, 158, 165, 168, 178, 179, 184, 186, 190, 197, 199, 200, 205, 206, 212, 216, 219, 229, 234, 236, 243, 248, 248, 256, 264, 270, 410, 420, 425, 437, 462, 463, 471, 483, 585, 588, 598, 603, 604, 609, 610, 612, 642, 642, 646, 653, 989, 991, 992, 993, 1061, 1065, 1075, 1079, 1150, 1161, 1161, 1164, 1184, 1193, 1208, 1321], "ζ = 1/2": [26, 34, 47, 54, 59, 66, 71, 73, 87, 92, 92, 96, 101, 108, 118, 118, 120, 123, 127, 135, 140, 141, 148, 157, 160, 162, 178, 181, 185, 186, 190, 197, 201, 202, 204, 207, 214, 216, 220, 222, 234, 241, 247, 248, 249, 259, 259, 270, 410, 420, 425, 437, 462, 463, 471, 483, 585, 588, 598, 603, 604, 609, 611, 612, 641, 643, 646, 653, 989, 992, 992, 992, 1061, 1065, 1074, 1080, 1152, 1159, 1161, 1164, 1184, 1194, 1208, 1323]}, "(0, ζ, 0)": {"ζ = 0": [0, 0, 0, 61, 64, 74, 78, 80, 82, 87, 94, 98, 105, 114, 115, 115, 123, 124, 126, 128, 133, 139, 148, 161, 164, 174, 175, 177, 180, 186, 190, 196, 197, 197, 200, 208, 215, 219, 223, 226, 232, 234, 238, 248, 255, 258, 261, 280, 410, 420, 425, 437, 463, 463, 470, 483, 584, 588, 598, 603, 604, 605, 609, 612, 642, 646, 653, 654, 984, 990, 993, 1002, 1061, 1065, 1077, 1078, 1149, 1162, 1163, 1180, 1193, 1208, 1243, 1252], "ζ = 1/4*": [28, 35, 60, 66, 74, 76, 78, 80, 94, 98, 99, 107, 111, 116, 116, 120, 125, 125, 128, 132, 143, 145, 150, 160, 163, 168, 175, 178, 181, 183, 189, 194, 197, 198, 200, 206, 209, 215, 219, 220, 236, 238, 238, 249, 250, 261, 263, 273, 412, 418, 427, 435, 463, 467, 468, 481, 586, 590, 596, 602, 604, 606, 608, 612, 640, 643, 653, 655, 986, 992, 992, 1001, 1062, 1065, 1076, 1078, 1147, 1155, 1168, 1182, 1191, 1205, 1249, 1257], "ζ = 1/2": [53, 53, 63, 63, 68, 68, 91, 91, 99, 99, 115, 115, 116, 116, 125, 125, 128, 128, 145, 145, 149, 149, 150, 150, 161, 161, 177, 177, 180, 180, 190, 190, 198, 198, 201, 201, 209, 209, 216, 216, 238, 238, 245, 245, 256, 256, 262, 262, 415, 415, 431, 431, 465, 465, 475, 475, 590, 590, 598, 598, 605, 605, 610, 610, 639, 639, 653, 653, 989, 989, 997, 997, 1064, 1064, 1077, 1077, 1149, 1149, 1173, 1173, 1200, 1200, 1258, 1258]}, "(0, 0, ζ)": {"ζ = 0": [0, 0, 0, 61, 61, 64, 78, 80, 82, 87, 96, 98, 105, 113, 115, 115, 116, 124, 126, 128, 132, 146, 148, 161, 173, 173, 177, 179, 180, 181, 191, 196, 197, 197, 200, 208, 217, 219, 220, 226, 232, 234, 237, 238, 255, 259, 262, 268, 410, 420, 425, 437, 462, 463, 471, 483, 588, 589, 598, 603, 604, 606, 609, 612, 642, 642, 646, 654, 990, 993, 994, 1019, 1065, 1075, 1078, 1100, 1149, 1162, 1163, 1171, 1183, 1193, 1208, 1243], "ζ = 1/4*": [26, 32, 60, 64, 70, 73, 77, 80, 87, 89, 94, 102, 109, 109, 114, 118, 122, 122, 127, 138, 146, 146, 147, 159, 163, 163, 174, 176, 183, 188, 189, 194, 197, 200, 203, 204, 211, 217, 220, 223, 229, 235, 241, 241, 251, 256, 264, 266, 414, 421, 424, 434, 463, 463, 473, 481, 588, 592, 594, 602, 606, 606, 608, 611, 642, 643, 647, 653, 988, 990, 1000, 1017, 1067, 1072, 1085, 1098, 1150, 1158, 1166, 1171, 1182, 1189, 1216, 1240], "ζ = 1/2": [51, 51, 61, 61, 74, 74, 85, 85, 99, 99, 100, 100, 108, 108, 117, 117, 122, 122, 140, 140, 150, 150, 155, 155, 156, 156, 169, 169, 184, 184, 189, 189, 201, 201, 205, 205, 211, 211, 218, 218, 236, 236, 245, 245, 247, 247, 263, 263, 423, 423, 425, 425, 463, 463, 478, 478, 590, 590, 598, 598, 607, 607, 609, 609, 643, 643, 650, 650, 988, 988, 1010, 1010, 1070, 1070, 1093, 1093, 1153, 1153, 1169, 1169, 1184, 1184, 1230, 1230]}}, "density_of_states": {"bin_width_cm-1": 100, "percent_of_modes": [12, 28, 17, 0, 10, 4, 10, 0, 0, 4, 6, 6, 3, 0]}, "mean_frequency_cm-1": 433, "mean_frequency_by_element_cm-1": {"Gd": 119, "S": 699, "Cl": 167, "O": 512}, "debye_temperature_of_the_mean_frequency_K": 831, "widest_gap_cm-1": 329, "branch_groups": [{"branches": 48, "range_cm-1": [0, 280], "kinetic_energy_percent": {"O": 42, "Cl": 25, "Gd": 25}}, {"branches": 4, "range_cm-1": [410, 437], "kinetic_energy_percent": {"O": 99}}, {"branches": 4, "range_cm-1": [462, 483], "kinetic_energy_percent": {"O": 98}}, {"branches": 8, "range_cm-1": [584, 613], "kinetic_energy_percent": {"O": 74, "S": 26}}, {"branches": 4, "range_cm-1": [639, 655], "kinetic_energy_percent": {"O": 74, "S": 25}}, {"branches": 4, "range_cm-1": [984, 1019], "kinetic_energy_percent": {"O": 76, "S": 24}}, {"branches": 4, "range_cm-1": [1061, 1100], "kinetic_energy_percent": {"O": 79, "S": 21}}, {"branches": 8, "range_cm-1": [1147, 1323], "kinetic_energy_percent": {"O": 58, "S": 42}}], "zero_point_energy_meV_per_atom": 80.6, "vibrational_free_energy_meV_per_atom": {"50 K": 80, "100 K": 78, "200 K": 66, "298 K": 48, "600 K": -44, "1000 K": -217}, "vibrational_entropy_J_per_K_mol_atoms": {"50 K": 2.0, "100 K": 6.8, "200 K": 15.2, "298 K": 21.6, "600 K": 35.6, "1000 K": 47.3}, "isochoric_heat_capacity_J_per_K_mol_atoms": {"50 K": 4.3, "100 K": 9.5, "200 K": 14.7, "298 K": 17.6, "600 K": 21.9, "1000 K": 23.7}, "isochoric_specific_heat_at_298_K_J_per_g_K": 0.426, "mean_on_site_force_constant_N_per_m": {"Gd": 173, "S": 1251, "Cl": 66, "O": 372}, "rms_displacement_along_one_axis_at_298_K_Å": {"Gd": 0.083, "S": 0.076, "Cl": 0.115, "O": 0.111}, "rms_displacement_along_one_axis_at_0_K_Å": {"Gd": 0.034, "S": 0.04, "Cl": 0.058, "O": 0.062}, "rms_displacement_by_axis_at_298_K_Å": {"Gd": {"a": 0.085, "b": 0.081, "c": 0.079}, "S": {"a": 0.076, "b": 0.073, "c": 0.077}, "Cl": {"a": 0.103, "b": 0.126, "c": 0.118}, "O": {"a": 0.105, "b": 0.112, "c": 0.113}}}, "ground_state": {"method": "r²SCAN", "program": "dft", "energy_above_hull_meV_per_atom": 0, "magnetic_order": "antiferromagnetic", "kind_of_order_is_decided_in_this_method": false}, "notes_on_the_results": {"notes": ["The zone's boundary is listed only where a wave doubles the cell. The softest mode there has 53% of its kinetic energy on Gd, 26% on O and 12% on S, and moves the atoms mostly along c. O moves furthest.", "The forces are those of its calculated antiferromagnetic order at 0 K.", "The remaining notes are on the crystal's structure and ground state.", "The magnetic order is undecided, since the lowest states are too close to rank with confidence.", "The gap depends on the order: in r²SCAN and on the same k-points, another state, with a net moment of 3.5 μB per formula unit, has a gap that is 0.05 eV narrower."]}, "run_times": {"this_property": ["r²SCAN single point, 190 runs (spin-polarised): from 20 s (28 atoms, 32 k-points) to 73 s (56 atoms, 16 k-points) on 16 vCPUs (AMD EPYC), summing to 2.5 h.", "PBEsol single point, 2 runs (28 atoms, spin-polarised): 12 s (24 k-points) and 29 s (90 k-points) on 16 vCPUs (AMD EPYC).", "PBEsol relaxation (28 atoms, 24 k-points, spin-polarised, 7 steps): 23 s on 16 vCPUs (AMD EPYC).", "PBEsol single point with band energies, 2 runs (28 atoms, 90 k-points, spin-polarised): 42 s (bands at 61 k-points) and 59 s (bands at 133 k-points) on 16 vCPUs (AMD EPYC).", "PBEsol DFPT permittivity and Born charges with their ground state (28 atoms, 36 k-points, further k-points of its own for the field's response, spin-polarised): 1.9 min on 16 vCPUs (AMD EPYC).", "phonopy, phonon spectrum and thermal properties from given force constants (28 atoms): 9 s on 4 vCPUs (AMD EPYC).", "phonopy, phonon density of states from given force constants (28 atoms): 4 s on 4 vCPUs (AMD EPYC).", "phonopy, phonon dispersion from given force constants (28 atoms): 2 s on 4 vCPUs (AMD EPYC).", "Together these used 41 vCPU-hours."]}}